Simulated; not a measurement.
{"formula": "Ni3VSe3S", "space_group": "R3m", "property": "relaxed structure and formation energy", "method": {"name": "r²SCAN", "program": "dft", "known_error": "On magnetic metals in our tests, it missed measured formation enthalpies by 0.08 eV per atom and volumes by 2% on average. Its competing phases and elements may have used one too. Put on one zero, their energies agreed within 0.13 meV per atom in nine of ten, but about one magnetic run in fifty ended in another state."}, "notes": ["A learned potential took the relaxation's first steps, and DFT finished it. No distortion of lower symmetry was looked for, except any that an order of spins or orbitals brings, so the crystal may be unstable against one.", "The hull is built from a list of measured and predicted phases of these elements, in the same method. Most of those were relaxed by a learned potential and then loosely by DFT, which in a few left the potential's cell as it was.", "In our tests the cohesive energies of 22 transition metals missed by 0.4 eV per atom on average, and a compound carries its elements' errors in proportion.", "The states at the Fermi level are averaged over about 0.1 eV.", "The formation energy is relative to ferromagnetic fcc Ni, bcc V, trigonal Se and orthorhombic S₈.", "Our list of phases has no other structure of this formula, so none was compared.", "Without a U, r²SCAN can turn an insulating sulfide or selenide with moments into a metal, as r²SCAN did GaV₄S₈ in our tests, though most such metals had no gap in HSE06 either.", "r²SCAN can give a metal moments that are too large, or that the real one lacks, and can choose the wrong order."], "structure": {"cell": {"a": 7.578, "c": 9.413}, "sites": [["Ni", "9b", 0.1626, 0.8374, 0], ["V", "3a", 0, 0, 0.1703], ["Se", "9b", 0.1685, 0.8315, 0.2509], ["S", "3a", 0, 0, 0.9364]], "relaxed_in": "r²SCAN", "before_relaxation": {"source": "a calculated one from the Open Quantum Materials Database", "space_group": "R3m", "cell": {"a": 7.619, "c": 9.28}, "sites": [["Ni", "9b", 0.162, 0.838, 0], ["V", "3a", 0, 0, 0.1749], ["Se", "9b", 0.1698, 0.8302, 0.2548], ["S", "3a", 0, 0, 0.9358]]}}, "values": {"formation_energy_eV_per_atom": -0.578, "energy_above_hull_meV_per_atom": 18, "cohesive_energy_eV_per_atom": 4.22, "band_gap_eV": 0.0, "states_at_fermi_level_per_eV_per_atom": 0.35, "unenhanced_sommerfeld_coefficient_mJ_per_K2_per_mol_of_atoms": 0.82, "density_g_per_cm3": 5.28, "volume_Å3_per_atom": 19.51, "magnetic_order": "ferromagnetic", "kind_of_order_is_decided_in_this_method": true, "net_moment_μB_per_formula_unit": 2.92, "dimensions_of_bonding": 3, "is_polar": true, "nearest_neighbours_Å": {"V–S": 2.2, "Ni–S": 2.22, "V–Se": 2.34}, "neighbours": {"Ni": "1 S at 2.22 Å, 3 Se at 2.36 Å and 2 V at 2.67 and 2.72 Å [NiSSe₃ tetrahedron]", "V": "1 S at 2.20 Å, 3 Se at 2.34 Å and 6 Ni (3 at 2.67 and 3 at 2.72 Å) [VSSe₃ tetrahedron]", "Se": "1 V at 2.34 Å and 3 Ni at 2.36 Å", "S": "1 V at 2.20 Å and 3 Ni at 2.22 Å"}, "shortest_distances_of_other_pairs_Å": {"Ni–Ni": 3.7}, "lowest_mixture_of_other_formulas": [{"formula": "NiSe", "space_group": "P6_3/mmc", "share_of_atoms": 0.5, "formation_energy_eV_per_atom": -0.348, "structure_is_from": "the Materials Project"}, {"formula": "V3S4", "space_group": "C2/m", "share_of_atoms": 0.219, "formation_energy_eV_per_atom": -1.304, "structure_is_from": "the Materials Project"}, {"formula": "Ni3Se2", "space_group": "R32", "share_of_atoms": 0.208, "formation_energy_eV_per_atom": -0.289, "structure_is_from": "the Materials Project"}, {"formula": "V3Se4", "space_group": "C2/m", "share_of_atoms": 0.073, "formation_energy_eV_per_atom": -1.047, "structure_is_from": "the Materials Project"}], "energy_above_that_mixture_meV_per_atom": 18}, "notes_on_the_results": {"notes": ["Through its 3 Se and 1 S, Ni shares edges with 2 V, and corners with 8 Ni (Ni–S/Se–Ni 108 to 113°). Through its 3 Se and 1 S, V shares edges with 6 Ni.", "The relaxed crystal is itself among the listed phases, one from OQMD."]}, "run_times": {"relaxation_and_ground_state": ["The learned potential PET-OMat, first guess at the structure, which DFT may not use (8 atoms): 9 s on 4 vCPUs (AMD EPYC).", "r²SCAN single point, 6 runs (8 atoms): from 15 s (320 k-points, light settings) to 38 s (500 k-points, spin-polarised, light settings) on 4 vCPUs (AMD EPYC), summing to 2.8 min.", "r²SCAN single point, 11 runs (spin-polarised): from 16 s (16 atoms, 6×6×6 k-mesh, light settings) to 81 s (16 atoms, 432 k-points) on 16 vCPUs (AMD EPYC), summing to 6.3 min.", "r²SCAN relaxation, 2 runs (spin-polarised): 21 s (8 atoms, 256 k-points, 6 steps) and 46 s (16 atoms, 128 k-points, 5 steps) on 16 vCPUs (AMD EPYC).", "r²SCAN single point, 2 runs (spin-polarised, light settings): 50 s (8 atoms, 320 k-points) and 3.8 min (16 atoms, 216 k-points) on 16 vCPUs (AMD EPYC).", "r²SCAN single point with band energies, 3 runs (8 atoms, 864 k-points, spin-polarised): from 23 s (bands at 45 k-points) to 34 s (bands at 155 k-points) on 16 vCPUs (AMD EPYC), summing to 82 s.", "Together these used 3.8 vCPU-hours."]}}